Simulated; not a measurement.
{"series": "A free film of a compound in the phase tetragonal (P4₂/nmc) with (112) faces, 6 layers of cations thick, at its crystal's own lattice, bare", "what_changes": "the compound", "about": "These values are gathered from the members' own records, and the series may have further members that aren't given here. A pair of members is compared in the methods that have both. The methods disagree on it if two put it in opposite orders, each by more than any stated margin, and it's otherwise too close to tell if one is within that margin. Signs are counted likewise. A percentage is null where the mean size is within the margin. Agreement between methods doesn't show that they're right.", "quantities": [{"quantity": "the mean surface energy of its two faces, in J/m²", "methods_and_checks": ["Single points, in VASP unless another code is named, on r²SCAN+rVV10 structures that the learned potential PET-MAD searched, at 0 K with static nuclei. One-shot HSE06 is HSE06's energy and levels on r²SCAN+rVV10's orbitals, without self-consistency. r²SCAN+rVV10's bare surface energies, as means over Wulff shapes, against 17 measured on oxides, nearly all by calorimetry on powders: 28% off on average (our mark is 25%), and 7 are too large in size; the changes between them are 79% off (mark 50%), and 37 of 49 go the right way. This missed our marks. The measurements disagree too: monoclinic ZrO2 has 3.45 J/m² by its heat of solution (Radha et al., 2009), and 1.93 by that of adsorbing water (Drazin and Castro, 2015). r²SCAN+rVV10's shifts of the outer atoms, against 18 from diffraction on TiO2, Al2O3, MgO and ZnO: 64% off on average (our mark is 40%), and 12 are too large in size; 16 of 18 have the right sign. This missed our marks. A search with twice the effort, from another seed, found a lower form, by over 0.02 J/m², in 0 of 40 bare films that keep their phase. The largest gain was 0.00 J/m², or 0% of their mean surface energy. The records give the forms so found, but a film with no such start may have missed as much."], "members": [{"member": "HfO2", "note": "It keeps its phase only while its symmetry is held.", "r²SCAN+rVV10": 2.077, "r²SCAN": 1.829, "PBEsol": 1.69, "LDA": 1.899, "one-shot HSE06": 1.693, "HSE06": 1.687}, {"member": "ZrO2", "note": "It keeps its phase only while its symmetry is held.", "r²SCAN+rVV10": 1.919, "r²SCAN": 1.692, "PBEsol": 1.567, "LDA": 1.773, "one-shot HSE06": 1.588, "HSE06": 1.585}, {"member": "Hf0.5Zr0.5O2", "note": "It has left its phase, as it was cut, and its middle fits the polar orthorhombic (Pca2₁) crystal."}], "agreement": {"margin": 0.02, "all methods": {"on_each_member's_sign": {"agree": 2, "disagree": 0}, "on_each_pair's_order": {"agree": 1, "disagree": 0}}, "r²SCAN against r²SCAN+rVV10": {"on_each_member's_sign": {"agree": 2, "disagree": 0}, "on_each_pair's_order": {"agree": 1, "disagree": 0}, "mean_difference": -0.238, "mean_absolute_difference_as_percent_of_the_mean_size": 11.9, "mean_absolute_difference_in_changes_between_members_as_percent_of_their_mean_size": 13.3}, "PBEsol against r²SCAN+rVV10": {"on_each_member's_sign": {"agree": 2, "disagree": 0}, "on_each_pair's_order": {"agree": 1, "disagree": 0}, "mean_difference": -0.37, "mean_absolute_difference_as_percent_of_the_mean_size": 18.5, "mean_absolute_difference_in_changes_between_members_as_percent_of_their_mean_size": 22.2}, "LDA against r²SCAN+rVV10": {"on_each_member's_sign": {"agree": 2, "disagree": 0}, "on_each_pair's_order": {"agree": 1, "disagree": 0}, "mean_difference": -0.162, "mean_absolute_difference_as_percent_of_the_mean_size": 8.1, "mean_absolute_difference_in_changes_between_members_as_percent_of_their_mean_size": 20.3}, "one-shot HSE06 against r²SCAN+rVV10": {"on_each_member's_sign": {"agree": 2, "disagree": 0}, "on_each_pair's_order": {"agree": 1, "disagree": 0}, "mean_difference": -0.357, "mean_absolute_difference_as_percent_of_the_mean_size": 17.9, "mean_absolute_difference_in_changes_between_members_as_percent_of_their_mean_size": 33.5}, "HSE06 against r²SCAN+rVV10": {"on_each_member's_sign": {"agree": 2, "disagree": 0}, "on_each_pair's_order": {"agree": 1, "disagree": 0}, "mean_difference": -0.362, "mean_absolute_difference_as_percent_of_the_mean_size": 18.1, "mean_absolute_difference_in_changes_between_members_as_percent_of_their_mean_size": 35.4}}}, {"quantity": "the film's energy over the compound's usual crystal, in meV per cation", "methods_and_checks": ["Single points, in VASP unless another code is named, on r²SCAN+rVV10 structures that the learned potential PET-MAD searched, at 0 K with static nuclei. One-shot HSE06 is HSE06's energy and levels on r²SCAN+rVV10's orbitals, without self-consistency. r²SCAN+rVV10's bare surface energies, as means over Wulff shapes, against 17 measured on oxides, nearly all by calorimetry on powders: 28% off on average (our mark is 25%), and 7 are too large in size; the changes between them are 79% off (mark 50%), and 37 of 49 go the right way. This missed our marks. The measurements disagree too: monoclinic ZrO2 has 3.45 J/m² by its heat of solution (Radha et al., 2009), and 1.93 by that of adsorbing water (Drazin and Castro, 2015). r²SCAN+rVV10's shifts of the outer atoms, against 18 from diffraction on TiO2, Al2O3, MgO and ZnO: 64% off on average (our mark is 40%), and 12 are too large in size; 16 of 18 have the right sign. This missed our marks. A search with twice the effort, from another seed, found a lower form, by over 0.02 J/m², in 0 of 40 bare films that keep their phase. The largest gain was 0.00 J/m², or 0% of their mean surface energy. The records give the forms so found, but a film with no such start may have missed as much."], "members": [{"member": "HfO2", "note": "It keeps its phase only while its symmetry is held.", "r²SCAN+rVV10": 913.5, "r²SCAN": 839.4, "PBEsol": 774.1, "LDA": 833.0, "one-shot HSE06": 796.0, "HSE06": 792.8}, {"member": "ZrO2", "note": "It keeps its phase only while its symmetry is held.", "r²SCAN+rVV10": 799.3, "r²SCAN": 730.8, "PBEsol": 681.5, "LDA": 736.7, "one-shot HSE06": 707.6, "HSE06": 704.9}, {"member": "Hf0.5Zr0.5O2", "note": "It has left its phase, as it was cut, and its middle fits the polar orthorhombic (Pca2₁) crystal.", "r²SCAN+rVV10": 783.1, "r²SCAN": 708.5, "PBEsol": 657.5, "LDA": 717.1, "one-shot HSE06": 669.6, "HSE06": 669.1}], "agreement": {"margin": 3.0, "all methods": {"on_each_member's_sign": {"agree": 3, "disagree": 0}, "on_each_pair's_order": {"agree": 3, "disagree": 0}}, "r²SCAN against r²SCAN+rVV10": {"on_each_member's_sign": {"agree": 3, "disagree": 0}, "on_each_pair's_order": {"agree": 3, "disagree": 0}, "mean_difference": -72.4, "mean_absolute_difference_as_percent_of_the_mean_size": 8.7, "mean_absolute_difference_in_changes_between_members_as_percent_of_their_mean_size": 4.7}, "PBEsol against r²SCAN+rVV10": {"on_each_member's_sign": {"agree": 3, "disagree": 0}, "on_each_pair's_order": {"agree": 3, "disagree": 0}, "mean_difference": -128.0, "mean_absolute_difference_as_percent_of_the_mean_size": 15.3, "mean_absolute_difference_in_changes_between_members_as_percent_of_their_mean_size": 16.6}, "LDA against r²SCAN+rVV10": {"on_each_member's_sign": {"agree": 3, "disagree": 0}, "on_each_pair's_order": {"agree": 3, "disagree": 0}, "mean_difference": -69.7, "mean_absolute_difference_as_percent_of_the_mean_size": 8.4, "mean_absolute_difference_in_changes_between_members_as_percent_of_their_mean_size": 13.7}, "one-shot HSE06 against r²SCAN+rVV10": {"on_each_member's_sign": {"agree": 3, "disagree": 0}, "on_each_pair's_order": {"agree": 3, "disagree": 0}, "mean_difference": -108.0, "mean_absolute_difference_as_percent_of_the_mean_size": 12.9, "mean_absolute_difference_in_changes_between_members_as_percent_of_their_mean_size": 19.8}, "HSE06 against r²SCAN+rVV10": {"on_each_member's_sign": {"agree": 3, "disagree": 0}, "on_each_pair's_order": {"agree": 3, "disagree": 0}, "mean_difference": -110.0, "mean_absolute_difference_as_percent_of_the_mean_size": 13.2, "mean_absolute_difference_in_changes_between_members_as_percent_of_their_mean_size": 20.2}}}, {"quantity": "the film's gap, in eV", "methods_and_checks": ["Single points, in VASP unless another code is named, on r²SCAN+rVV10 structures that the learned potential PET-MAD searched, at 0 K with static nuclei. One-shot HSE06 is HSE06's energy and levels on r²SCAN+rVV10's orbitals, without self-consistency. The crystals' ionisation energies in HSE06, one-shot or self-consistent, against 9 from photoemission on oxides and GaN: 7% off on average (our mark is 10%), and 3 are too large in size; the changes between them are 71% off (mark 50%), and 24 of 27 go the right way. This missed our marks. A search with twice the effort, from another seed, found a lower form, by over 0.02 J/m², in 0 of 40 bare films that keep their phase. The largest gain was 0.00 J/m², or 0% of their mean surface energy. The records give the forms so found, but a film with no such start may have missed as much. One-shot gaps are wider than self-consistent ones by 10% in TiO2, 32% in CeO2, and within 5% of them in our other compounds that had both."], "members": [{"member": "HfO2", "note": "It keeps its phase only while its symmetry is held.", "r²SCAN+rVV10": 4.04, "one-shot HSE06": 5.01, "HSE06": 4.87}, {"member": "ZrO2", "note": "It keeps its phase only while its symmetry is held.", "r²SCAN+rVV10": 3.93, "one-shot HSE06": 5.11, "HSE06": 4.94}, {"member": "Hf0.5Zr0.5O2", "note": "It has left its phase, as it was cut, and its middle fits the polar orthorhombic (Pca2₁) crystal.", "r²SCAN+rVV10": 4.05, "one-shot HSE06": 5.24, "HSE06": 5.13}], "agreement": {"margin": 0.05, "all methods": {"on_each_member's_sign": {"agree": 3, "disagree": 0}, "on_each_pair's_order": {"agree": 1, "disagree": 1, "too_close_to_tell": 1}}, "one-shot HSE06 against r²SCAN+rVV10": {"on_each_member's_sign": {"agree": 3, "disagree": 0}, "on_each_pair's_order": {"agree": 1, "disagree": 1, "too_close_to_tell": 1}, "mean_difference": 1.11, "mean_absolute_difference_as_percent_of_the_mean_size": 27.8, "mean_absolute_difference_in_changes_between_members_as_percent_of_their_mean_size": 183.3}, "HSE06 against r²SCAN+rVV10": {"on_each_member's_sign": {"agree": 3, "disagree": 0}, "on_each_pair's_order": {"agree": 1, "disagree": 1, "too_close_to_tell": 1}, "mean_difference": 0.973, "mean_absolute_difference_as_percent_of_the_mean_size": 24.3, "mean_absolute_difference_in_changes_between_members_as_percent_of_their_mean_size": 208.3}}}, {"quantity": "the crystal's ionisation energy through the film's faces, as their mean, in eV", "methods_and_checks": ["Single points, in VASP unless another code is named, on r²SCAN+rVV10 structures that the learned potential PET-MAD searched, at 0 K with static nuclei. One-shot HSE06 is HSE06's energy and levels on r²SCAN+rVV10's orbitals, without self-consistency. The crystals' ionisation energies in HSE06, one-shot or self-consistent, against 9 from photoemission on oxides and GaN: 7% off on average (our mark is 10%), and 3 are too large in size; the changes between them are 71% off (mark 50%), and 24 of 27 go the right way. This missed our marks. A search with twice the effort, from another seed, found a lower form, by over 0.02 J/m², in 0 of 40 bare films that keep their phase. The largest gain was 0.00 J/m², or 0% of their mean surface energy. The records give the forms so found, but a film with no such start may have missed as much. One-shot gaps are wider than self-consistent ones by 10% in TiO2, 32% in CeO2, and within 5% of them in our other compounds that had both."], "members": [{"member": "HfO2", "note": "It keeps its phase only while its symmetry is held.", "r²SCAN+rVV10": 6.35, "one-shot HSE06": 7.06, "HSE06": 7.0}, {"member": "ZrO2", "note": "It keeps its phase only while its symmetry is held.", "r²SCAN+rVV10": 6.3, "one-shot HSE06": 7.02, "HSE06": 6.95}, {"member": "Hf0.5Zr0.5O2", "note": "It has left its phase, as it was cut, and its middle fits the polar orthorhombic (Pca2₁) crystal."}], "agreement": {"margin": 0.05, "all methods": {"on_each_member's_sign": {"agree": 2, "disagree": 0}, "on_each_pair's_order": {"agree": 0, "disagree": 0, "too_close_to_tell": 1}}, "one-shot HSE06 against r²SCAN+rVV10": {"on_each_member's_sign": {"agree": 2, "disagree": 0}, "on_each_pair's_order": {"agree": 0, "disagree": 0, "too_close_to_tell": 1}, "mean_difference": 0.715, "mean_absolute_difference_as_percent_of_the_mean_size": 11.3, "mean_absolute_difference_in_changes_between_members_as_percent_of_their_mean_size": null}, "HSE06 against r²SCAN+rVV10": {"on_each_member's_sign": {"agree": 2, "disagree": 0}, "on_each_pair's_order": {"agree": 0, "disagree": 0, "too_close_to_tell": 1}, "mean_difference": 0.65, "mean_absolute_difference_as_percent_of_the_mean_size": 10.3, "mean_absolute_difference_in_changes_between_members_as_percent_of_their_mean_size": null}}}, {"quantity": "the mean surface stress, in N/m", "methods_and_checks": ["Single points, in VASP unless another code is named, on r²SCAN+rVV10 structures that the learned potential PET-MAD searched, at 0 K with static nuclei. One-shot HSE06 is HSE06's energy and levels on r²SCAN+rVV10's orbitals, without self-consistency. It hasn't been checked against measurements. A search with twice the effort, from another seed, found a lower form, by over 0.02 J/m², in 0 of 40 bare films that keep their phase. The largest gain was 0.00 J/m², or 0% of their mean surface energy. The records give the forms so found, but a film with no such start may have missed as much."], "members": [{"member": "HfO2", "note": "It keeps its phase only while its symmetry is held.", "r²SCAN+rVV10": 1.49}, {"member": "ZrO2", "note": "It keeps its phase only while its symmetry is held.", "r²SCAN+rVV10": 1.37}, {"member": "Hf0.5Zr0.5O2", "note": "It has left its phase, as it was cut, and its middle fits the polar orthorhombic (Pca2₁) crystal."}]}]}